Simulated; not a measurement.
{"formula": "Ca2AlSn2", "space_group": "C2/m", "property": "plasma frequency and Fermi velocity", "method": {"name": "r²SCAN", "program": "The DFT code and BoltzTraP2 26.3.1", "known_error": "In our tests on 28 metals, its plasma frequencies missed the measured ones by 13% in the median and were mostly too high, most of all in the magnets Fe and FeSn, at 1.7 and 2.6 times the measured."}, "notes": ["BoltzTraP2 interpolated the bands from 4285 irreducible k-points. The sums over the Fermi surface are at 300 K, without spin–orbit coupling. The plasma frequency is Drude's, unscreened. All electrons are taken to have one mean free path λ, which isn't calculated. Correlations that make electrons heavier are left out."], "structure": {"cell": {"a": 11.731, "b": 4.712, "c": 10.984, "beta": 116.03}, "sites": [["Ca", "4i", 0.0039, 0, 0.1707], ["Ca", "4i", 0.1763, 0, 0.6044], ["Al", "4i", 0.3044, 0, 0.1562], ["Sn", "4i", 0.339, 0, 0.9218], ["Sn", "4i", 0.4632, 0, 0.6132]], "relaxed_in": "r²SCAN", "starting_structure": "a calculated one from the Alexandria database"}, "values": {"plasma_frequency_eV": 2.21, "rms_fermi_velocity_1e5_m_per_s": 4.1, "resistivity_times_mean_free_path_1e-16_ohm_m2": 43.9, "lowest_plasma_frequency_eV": 1.93, "highest_plasma_frequency_eV": 2.51, "resistivity_times_mean_free_path_along_best_axis_1e-16_ohm_m2": 35.9, "resistivity_times_mean_free_path_along_worst_axis_1e-16_ohm_m2": 54.0}, "ground_state": {"method": "r²SCAN", "program": "dft", "energy_above_hull_meV_per_atom": 45, "magnetic_order": "none"}, "notes_on_the_results": {"notes": ["The plasma frequency is 2.51 eV along b, 2.16 at 11° from the normal to the bc plane and 1.93 at 11° from c, with a root mean square of 2.21. On their own k-mesh, these sums have 0.30 states per eV and atom at the Fermi level.", "The resistivity times λ is 35.9 × 10⁻¹⁶ Ω m² along b, 45.5 at 6° from the normal to the bc plane and 54.0 at 6° from c, with a harmonic mean of 43.9."]}, "run_times": {"this_property": ["r²SCAN single point with band energies, 10 runs (10 atoms, 196 k-points): from 9 s (bands at 82 k-points) to 56 s (bands at 2,142 k-points) on 16 vCPUs (AMD EPYC), summing to 5.1 min.", "BoltzTraP2, band interpolation and Boltzmann transport, 4 runs (10 atoms, 5 bands): from 3 s (82 irreducible k-points) to 16 s (1,667 irreducible k-points) on 4 vCPUs (AMD EPYC), summing to 27 s.", "BoltzTraP2, band interpolation and Boltzmann transport (10 atoms, 5 bands, 4,285 irreducible k-points): 64 s on 32 vCPUs (AMD EPYC).", "Together these used 2.0 vCPU-hours."]}}